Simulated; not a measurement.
{"formula": "K4AuOCl", "space_group": "Cmcm", "property": "Bader charges", "method": {"name": "r²SCAN+rVV10, with Bader's analysis of the density", "program": "our DFT code", "known_error": "In our tests on over 100 crystals, our DFT code's and VASP's mean charges of an element differed by 0.01 e in the median, and by about 0.3 e at most, in perchlorates, where our DFT code's match a calculation with all the electrons."}, "notes": ["A Bader charge is not an oxidation state: in a salt it's usually smaller, and in an alloy it also counts how the atoms share the space.", "Our own script averages the atoms' charges, and gives any maximum of the density on a bond between two like atoms of a non-metal or metalloid to those atoms.", "The values leave out spin–orbit coupling.", "The remaining notes are on the crystal's structure and ground state.", "In our tests on compounds of Rh, Ir, Pd, Pt or Au with oxygen or a halogen, the gap in r²SCAN+rVV10 was typically 30 to 50% narrower than HSE06's, which may itself be too wide."], "structure": {"cell": {"a": 7.177, "b": 16.074, "c": 7.201}, "sites": [["K", "4c", 0, 0.0875, 0.25], ["K", "4c", 0, 0.404, 0.25], ["K", "8d", 0.25, 0.25, 0], ["Au", "4c", 0, 0.6051, 0.25], ["O", "4c", 0, 0.2468, 0.25], ["Cl", "4c", 0, 0.8893, 0.25]], "relaxed_in": "r²SCAN+rVV10", "starting_structure": "a calculated one from the Alexandria database"}, "values": {"mean_charges_e": {"K": 0.8, "Au": -0.82, "O": -1.48, "Cl": -0.88}, "mean_basin_volumes_Å3": {"K": 22.1, "Au": 52.3, "O": 19.4, "Cl": 43.5}}, "ground_state": {"method": "r²SCAN+rVV10", "program": "our DFT code", "energy_above_hull_meV_per_atom": 49, "magnetic_order": "none"}, "run_times": {"this_property": ["Our DFT code, r²SCAN+rVV10 single point with Bader charges (14 atoms, 120 k-points): 14 s on 16 vCPUs (Intel Xeon)."]}}